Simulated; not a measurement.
{"material": "Mg(0001) on ZrC(001) (rock salt structure)", "family": "metal films on conducting carbides and nitrides", "design": {"metal": "Mg(0001)", "substrate": "ZrC(001)"}, "interface": "Mg(0001) on ZrC(001) (rock salt structure)", "metal_structure": "hcp", "model": "A clean film on a clean face, at 0 K. It is strained to a common cell with at least six of its atoms to a layer, and never to a smaller one or a multiple of that, even where the two lattices match, so it usually meets the face at many different sites. The work of adhesion is the work to part them, or twice the metal's surface energy if that is less. The contact angle follows from it by the Young–Dupré equation.", "method": "r²SCAN+rVV10 with PAW at 450 eV, in the DFT code. The learned potential PET-MAD searched for the face's reconstruction and the film's placing, and DFT relaxed the lowest that it found, with the ceramic's lower half held and the film's outer layers rigid. There is no dipole correction. Each material's crystal and surface energy, and an insulator's band edges, were calculated once beforehand, and aren't among this design's timed runs.", "check_against_measurements": {"summary": "The work of adhesion was compared with published wetting, mostly read at second hand (Samsonov 1980, Xiao 1996, Nicholas 1998, Frage 2002, and others). Nearly all is of liquid drops, whose works were divided by 0.78, the median ratio of the liquids' measured tensions to the calculated surface energies. Only six pairs on these crystals were scored, too few for a verdict. Changes between Ag, Cu, Co and Ni on TiN were 0.89 J/m² off, against 1.68 for predicting none. The one change of substrate was 2.7 J/m² off, against a single doubtful angle for Co on ZrN, so the least change is supported only for a change of metal. On TiN and TiC, Ag, Cu, Co and Sn came out 0.5 to 1.2 J/m² too high. Pairs that reacted in the laboratory or were disputed were left out, though some are allowed here, such as Co on TiC. The angle was not scored, and the height is unchecked. Those six are all on the rock salt structure. Two that were found later, Cu on Mo₂C and Ag on Ti₂SnC, were missed by 0.1 and 0.2 J/m². The second was calculated to wet fully, so its value is just twice silver's surface energy. The other structures are unchecked, as are films of Sb, Bi and compounds.", "properties": {"work of adhesion": {"bar": "missed, with an error in a change of 1.30 J/m² where at most 0.45 was allowed, on 4 independent changes where 8 were needed", "least_change_taken_as_resolved": "1.5 J/m²"}}}, "caution": "Some of these results are doubtful; see the notes after them.", "work_of_adhesion_J_per_m2": 1.33, "work_to_part_J_per_m2": 1.53, "work_to_part_before_sides_relax_J_per_m2": 2.17, "work_to_part_by_PET_MAD_J_per_m2": 1.53, "contact_angle_degrees": 0, "metal_surface_energy_J_per_m2": 0.66, "ceramic_surface_energy_mean_of_both_faces_J_per_m2": 2.0, "first_layer_above_highest_ceramic_atom_angstrom": 2.44, "first_layer_to_nearest_ceramic_atom": {"Mg–Zr": {"least_angstrom": 2.93, "mean_angstrom": 3.21}, "Mg–C": {"least_angstrom": 2.21, "mean_angstrom": 2.61}}, "area_angstrom2": 121.6, "film_principal_strains": [0.0445, -0.0524], "angle_as_laid_between_film_shortest_in_plane_bond_and_face_shortest_repeat_degrees": 13.0, "k_mesh": [3, 2, 1], "structure_relaxed_by_PET_MAD": {"cell_angstrom": [[3.326, 9.977, 0.0], [-9.977, 6.651, 0.0], [0.0, 0.0, 28.449]], "elements": ["Zr", "Zr", "Zr", "Zr", "Zr", "Zr", "Zr", "Zr", "Zr", "Zr", "Zr", "C", "C", "C", "C", "C", "C", "C", "C", "C", "C", "C", "Zr", "Zr", "Zr", "Zr", "Zr", "Zr", "Zr", "Zr", "Zr", "Zr", "Zr", "C", "C", "C", "C", "C", "C", "C", "C", "C", "C", "C", "Zr", "Zr", "Zr", "Zr", "Zr", "Zr", "Zr", "Zr", "Zr", "Zr", "Zr", "C", "C", "C", "C", "C", "C", "C", "C", "C", "C", "C", "Zr", "Zr", "Zr", "Zr", "Zr", "Zr", "Zr", "Zr", "Zr", "Zr", "Zr", "C", "C", "C", "C", "C", "C", "C", "C", "C", "C", "C", "Mg", "Mg", "Mg", "Mg", "Mg", "Mg", "Mg", "Mg", "Mg", "Mg", "Mg", "Mg", "Mg", "Mg", "Mg", "Mg", "Mg", "Mg", "Mg", "Mg", "Mg", "Mg", "Mg", "Mg", "Mg", "Mg", "Mg", "Mg", "Mg", "Mg", "Mg", "Mg", "Mg", "Mg", "Mg", "Mg", "Mg", "Mg", "Mg", "Mg", "Mg", "Mg", "Mg", "Mg", "Mg", "Mg", "Mg", "Mg", "Mg", "Mg", "Mg", "Mg", "Mg", "Mg", "Mg", "Mg"], "positions_angstrom": [[-4.988, 8.314, 5.564], [-4.988, 11.639, 5.564], [-4.988, 14.965, 5.564], [-1.663, 4.988, 5.564], [-1.663, 8.314, 5.564], [-1.663, 11.639, 5.564], [-4.988, 4.988, 5.564], [-8.314, 8.314, 5.564], [1.663, 4.988, 5.564], [1.663, 8.314, 5.564], [-1.663, 1.663, 5.564], [-6.651, 6.65, 5.5], [-6.651, 9.976, 5.5], [-6.651, 13.301, 5.5], [-3.325, 3.324, 5.5], [-3.325, 6.65, 5.5], [-3.325, 9.976, 5.5], [-3.325, 13.301, 5.5], [-6.651, 16.627, 5.5], [0.0, 3.324, 5.5], [0.0, 6.65, 5.5], [0.0, 9.976, 5.5], [-6.651, 6.651, 7.834], [-6.651, 9.977, 7.834], [-6.651, 13.302, 7.834], [-3.326, 3.326, 7.834], [-3.326, 6.651, 7.834], [-3.326, 9.977, 7.834], [-3.326, 13.302, 7.834], [0.0, 0.0, 7.834], [0.0, 3.326, 7.834], [0.0, 6.651, 7.834], [0.0, 9.977, 7.834], [-4.988, 8.314, 7.834], [-4.988, 11.639, 7.834], [-4.988, 14.965, 7.834], [-1.663, 4.988, 7.834], [-1.663, 8.314, 7.834], [-1.663, 11.639, 7.834], [-4.988, 4.988, 7.834], [-8.314, 8.314, 7.834], [1.663, 4.988, 7.834], [1.663, 8.314, 7.834], [-1.663, 1.663, 7.834], [-4.995, 8.314, 10.18], [-4.99, 11.631, 10.169], [-4.976, 14.97, 10.164], [-1.656, 4.987, 10.172], [-1.661, 8.315, 10.159], [-1.659, 11.643, 10.158], [-4.99, 4.995, 10.17], [-8.308, 8.322, 10.191], [1.662, 4.978, 10.181], [1.66, 8.311, 10.153], [-1.658, 1.677, 10.166], [-6.648, 6.651, 10.227], [-6.65, 9.971, 10.235], [-6.648, 13.297, 10.193], [-3.324, 3.327, 10.204], [-3.325, 6.651, 10.201], [-3.323, 9.972, 10.198], [-3.324, 13.3, 10.198], [-0.002, -0.003, 10.187], [-0.0, 3.327, 10.229], [-0.0, 6.648, 10.203], [0.001, 9.976, 10.189], [-6.646, 6.646, 12.518], [-6.645, 9.973, 12.522], [-6.636, 13.306, 12.418], [-3.328, 3.329, 12.449], [-3.32, 6.658, 12.436], [-3.306, 9.982, 12.437], [-3.323, 13.296, 12.436], [-6.671, 16.608, 12.4], [-0.007, 3.337, 12.524], [0.006, 6.662, 12.446], [0.006, 9.984, 12.429], [-4.964, 8.312, 12.575], [-4.976, 11.638, 12.534], [-4.992, 14.954, 12.531], [-1.673, 5.004, 12.56], [-1.643, 8.322, 12.541], [-1.656, 11.64, 12.527], [-4.988, 4.979, 12.54], [-8.33, 8.298, 12.547], [1.671, 5.011, 12.556], [1.665, 8.32, 12.521], [-1.676, 1.667, 12.54], [1.728, 8.489, 14.759], [1.452, 11.602, 14.768], [-1.659, 14.759, 14.755], [-5.075, 14.768, 14.761], [3.34, 13.488, 15.95], [1.425, 15.228, 14.787], [-3.252, 16.706, 16.087], [4.587, 11.273, 14.688], [1.883, 18.366, 14.774], [-1.202, 18.285, 14.8], [-3.558, 19.797, 15.875], [1.641, 21.544, 14.758], [-1.497, 21.61, 14.766], [5.092, 15.409, 14.744], [3.351, 8.948, 17.458], [2.29, 11.803, 17.963], [-0.411, 13.068, 17.168], [-3.539, 14.175, 17.577], [4.896, 14.189, 18.114], [1.811, 15.035, 17.929], [-1.045, 16.012, 17.729], [-4.798, 17.937, 17.947], [4.085, 17.009, 17.375], [1.085, 18.089, 17.732], [-1.89, 19.035, 17.947], [0.035, 10.006, 17.141], [-2.993, 11.14, 17.561], [-2.732, 22.491, 17.484], [1.432, 8.847, 20.386], [0.72, 11.935, 20.386], [-2.368, 13.123, 20.386], [-5.456, 14.311, 20.386], [3.095, 13.836, 20.386], [0.007, 15.023, 20.386], [-3.081, 16.211, 20.386], [3.808, 10.748, 20.386], [2.382, 16.924, 20.386], [-0.706, 18.111, 20.386], [-3.794, 19.299, 20.386], [1.67, 20.012, 20.386], [-1.418, 21.199, 20.386], [5.47, 15.736, 20.386], [3.253, 9.085, 22.948], [2.541, 12.173, 22.948], [-0.547, 13.36, 22.948], [-3.635, 14.548, 22.948], [4.916, 14.073, 22.948], [1.828, 15.261, 22.948], [-1.26, 16.448, 22.948], [-4.348, 17.636, 22.948], [4.203, 17.161, 22.948], [1.115, 18.349, 22.948], [-1.973, 19.536, 22.948], [0.165, 10.272, 22.948], [-2.923, 11.46, 22.948], [-2.685, 22.624, 22.948]]}, "structure_relaxed_by_DFT": {"cell_angstrom": [[3.326, 9.977, 0.0], [-9.977, 6.651, 0.0], [0.0, 0.0, 28.449]], "elements": ["Zr", "Zr", "Zr", "Zr", "Zr", "Zr", "Zr", "Zr", "Zr", "Zr", "Zr", "C", "C", "C", "C", "C", "C", "C", "C", "C", "C", "C", "Zr", "Zr", "Zr", "Zr", "Zr", "Zr", "Zr", "Zr", "Zr", "Zr", "Zr", "C", "C", "C", "C", "C", "C", "C", "C", "C", "C", "C", "Zr", "Zr", "Zr", "Zr", "Zr", "Zr", "Zr", "Zr", "Zr", "Zr", "Zr", "C", "C", "C", "C", "C", "C", "C", "C", "C", "C", "C", "Zr", "Zr", "Zr", "Zr", "Zr", "Zr", "Zr", "Zr", "Zr", "Zr", "Zr", "C", "C", "C", "C", "C", "C", "C", "C", "C", "C", "C", "Mg", "Mg", "Mg", "Mg", "Mg", "Mg", "Mg", "Mg", "Mg", "Mg", "Mg", "Mg", "Mg", "Mg", "Mg", "Mg", "Mg", "Mg", "Mg", "Mg", "Mg", "Mg", "Mg", "Mg", "Mg", "Mg", "Mg", "Mg", "Mg", "Mg", "Mg", "Mg", "Mg", "Mg", "Mg", "Mg", "Mg", "Mg", "Mg", "Mg", "Mg", "Mg", "Mg", "Mg", "Mg", "Mg", "Mg", "Mg", "Mg", "Mg", "Mg", "Mg", "Mg", "Mg", "Mg", "Mg"], "positions_angstrom": [[-4.988, 8.314, 5.564], [-4.988, 11.639, 5.564], [-4.988, 14.965, 5.564], [-1.663, 4.988, 5.564], [-1.663, 8.314, 5.564], [-1.663, 11.639, 5.564], [-4.988, 4.988, 5.564], [-8.314, 8.314, 5.564], [1.663, 4.988, 5.564], [1.663, 8.314, 5.564], [-1.663, 1.663, 5.564], [-6.651, 6.65, 5.5], [-6.651, 9.976, 5.5], [-6.651, 13.301, 5.5], [-3.325, 3.324, 5.5], [-3.325, 6.65, 5.5], [-3.325, 9.976, 5.5], [-3.325, 13.301, 5.5], [-6.651, 16.627, 5.5], [0.0, 3.324, 5.5], [0.0, 6.65, 5.5], [0.0, 9.976, 5.5], [-6.651, 6.651, 7.834], [-6.651, 9.977, 7.834], [-6.651, 13.302, 7.834], [-3.326, 3.326, 7.834], [-3.326, 6.651, 7.834], [-3.326, 9.977, 7.834], [-3.326, 13.302, 7.834], [0.0, 0.0, 7.834], [0.0, 3.326, 7.834], [0.0, 6.651, 7.834], [0.0, 9.977, 7.834], [-4.988, 8.314, 7.834], [-4.988, 11.639, 7.834], [-4.988, 14.965, 7.834], [-1.663, 4.988, 7.834], [-1.663, 8.314, 7.834], [-1.663, 11.639, 7.834], [-4.988, 4.988, 7.834], [-8.314, 8.314, 7.834], [1.663, 4.988, 7.834], [1.663, 8.314, 7.834], [-1.663, 1.663, 7.834], [-4.996, 8.313, 10.171], [-4.991, 11.63, 10.156], [-4.979, 14.97, 10.152], [-1.658, 4.986, 10.164], [-1.661, 8.313, 10.15], [-1.66, 11.641, 10.147], [-4.991, 4.995, 10.16], [-8.31, 8.32, 10.181], [1.66, 4.977, 10.171], [1.659, 8.312, 10.142], [-1.659, 1.674, 10.157], [-6.649, 6.652, 10.221], [-6.652, 9.973, 10.23], [-6.649, 13.299, 10.191], [-3.325, 3.329, 10.203], [-3.324, 6.653, 10.204], [-3.322, 9.976, 10.199], [-3.323, 13.302, 10.198], [-0.002, -0.001, 10.189], [-0.002, 3.33, 10.223], [-0.0, 6.651, 10.206], [-0.001, 9.978, 10.19], [-6.652, 6.647, 12.507], [-6.648, 9.974, 12.51], [-6.638, 13.305, 12.407], [-3.331, 3.33, 12.438], [-3.321, 6.658, 12.434], [-3.308, 9.98, 12.428], [-3.326, 13.295, 12.424], [-6.671, 16.608, 12.397], [-0.007, 3.331, 12.518], [0.006, 6.66, 12.441], [0.004, 9.984, 12.423], [-4.964, 8.315, 12.568], [-4.975, 11.639, 12.534], [-4.994, 14.947, 12.532], [-1.673, 5.004, 12.568], [-1.644, 8.324, 12.553], [-1.659, 11.642, 12.536], [-4.989, 4.98, 12.544], [-8.332, 8.295, 12.549], [1.67, 5.012, 12.552], [1.665, 8.319, 12.526], [-1.683, 1.663, 12.54], [1.731, 8.483, 14.745], [1.474, 11.62, 14.768], [-1.657, 14.761, 14.75], [-5.083, 14.779, 14.756], [3.359, 13.515, 15.902], [1.426, 15.214, 14.79], [-3.222, 16.731, 15.994], [4.558, 11.257, 14.703], [1.881, 18.352, 14.785], [-1.204, 18.323, 14.789], [-3.578, 19.776, 15.841], [1.65, 21.549, 14.755], [-1.511, 21.603, 14.756], [5.126, 15.408, 14.739], [3.318, 8.952, 17.458], [2.353, 11.852, 17.953], [-0.419, 13.094, 17.218], [-3.575, 14.256, 17.596], [4.89, 14.13, 18.106], [1.815, 15.03, 17.918], [-1.053, 16.068, 17.715], [-4.729, 17.859, 17.943], [4.048, 16.98, 17.319], [1.1, 18.12, 17.777], [-1.885, 19.093, 17.931], [0.061, 10.028, 17.16], [-2.971, 11.192, 17.584], [-2.743, 22.484, 17.478], [1.428, 8.841, 20.369], [0.716, 11.929, 20.369], [-2.372, 13.117, 20.369], [-5.46, 14.304, 20.369], [3.091, 13.829, 20.369], [0.003, 15.017, 20.369], [-3.085, 16.205, 20.369], [3.804, 10.741, 20.369], [2.379, 16.917, 20.369], [-0.709, 18.105, 20.369], [-3.797, 19.292, 20.369], [1.666, 20.005, 20.369], [-1.422, 21.193, 20.369], [5.467, 15.73, 20.369], [3.25, 9.078, 22.932], [2.537, 12.166, 22.932], [-0.551, 13.354, 22.932], [-3.639, 14.542, 22.932], [4.912, 14.067, 22.932], [1.824, 15.254, 22.932], [-1.264, 16.442, 22.932], [-4.352, 17.63, 22.932], [4.2, 17.155, 22.932], [1.112, 18.342, 22.932], [-1.976, 19.53, 22.932], [0.162, 10.266, 22.932], [-2.926, 11.454, 22.932], [-2.689, 22.618, 22.932]]}, "work_of_adhesion_is_capped": "The calculated work to part is larger than the metal's own work of cohesion, so the work of adhesion is the latter. The work to part is the interface's, and a margin of under about 0.1 J/m² doesn't settle which would break first.", "notes_on_the_results": {"warnings": ["The first layer's atoms have moved sideways against one another by 0.8 Å in rms, so that layer has turned or rearranged under the rest of the film, and the results are for that structure. In PET-MAD this placing takes 1.53 J/m² to part, against a median of 1.53 for all 16."]}, "run_times": ["search of a film's placings with PET-MAD (144 atoms): 160 s on 16 vCPUs (AMD EPYC).", "r²SCAN+rVV10 relaxation of a slab, 5 runs (56 to 144 atoms): 27 to 987 s each on 16 vCPUs (AMD EPYC, Intel Xeon)."]}